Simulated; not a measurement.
{"formula": "PrAl3Br12", "space_group": "P3_121", "property": "Bader charges", "method": {"name": "r²SCAN+rVV10, with Bader's analysis of the density", "program": "our DFT code", "known_error": "In our tests on ten compounds of lanthanides with 4f in the core, our DFT code's charge on the lanthanide was 0.03 to 0.08 e higher than VASP's, and no other element's differed by more."}, "notes": ["A Bader charge is not an oxidation state: in a salt it's usually smaller, and in an alloy it also counts how the atoms share the space.", "Our own script averages the atoms' charges, and gives any maximum of the density on a bond between two like atoms of a non-metal or metalloid to those atoms.", "The remaining notes are on the crystal's structure and ground state.", "Pr is calculated as trivalent, with its 4f electrons held in the core, so their moment and levels are left out. Its PAW file is pslibrary's, regenerated with an added f projector that was set by agreement with VASP.", "The gap in r²SCAN+rVV10 is usually too narrow, but the 4f levels that are left out, above all Pr's and Tb's, can really lie inside a wide gap, and make the real one narrower still."], "structure": {"cell": {"a": 10.29, "c": 18.38}, "sites": [["Pr", "3a", 0.2744, 0, "1/3"], ["Al", "3b", 0.8938, 0, "5/6"], ["Al", "6c", 0.3114, 0.6807, 0.6086], ["Br", "6c", 0.0309, 0.7829, 0.0637], ["Br", "6c", 0.0755, 0.8744, 0.4709], ["Br", "6c", 0.0793, 0.5065, 0.5526], ["Br", "6c", 0.116, 0.417, 0.9798], ["Br", "6c", 0.2131, 0.4968, 0.2027], ["Br", "6c", 0.2372, 0.6998, 0.3777]], "relaxed_in": "r²SCAN+rVV10", "starting_structure": "a calculated one from the Materials Project"}, "values": {"mean_charges_e": {"Pr": 2.05, "Al": 2.36, "Br": -0.76}, "mean_basin_volumes_Å3": {"Pr": 19.8, "Al": 5.3, "Br": 41.1}}, "ground_state": {"method": "r²SCAN+rVV10", "program": "our DFT code", "energy_above_hull_meV_per_atom": 12, "magnetic_order_without_4f_moments": "none"}, "notes_on_the_results": {"notes": ["The basins leave out 6% of the cell, where the density is under 0.001 electrons per bohr³."]}, "run_times": {"this_property": ["Our DFT code, r²SCAN+rVV10 single point with Bader charges (48 atoms, 36 k-points): 61 s on 16 vCPUs (AMD EPYC)."]}}